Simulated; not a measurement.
{"formula": "V2Cr4Zn3C3", "space_group": "C2/c", "property": "relaxed structure and formation energy", "method": {"name": "r²SCAN", "program": "dft", "known_error": "On magnetic metals in our tests, it missed measured formation enthalpies by 0.08 eV per atom and volumes by 2% on average. Its competing phases and elements may have used any of our builds. Put on one zero, their energies agreed within 0.13 meV per atom in nine of ten, but about one magnetic run in fifty ended in another state."}, "notes": ["A learned potential took the relaxation's first steps, and DFT finished it. No distortion of lower symmetry was looked for, except any that an order of spins or orbitals brings, so the crystal may be unstable against one.", "The hull is built from a list of measured and predicted phases of these elements, in the same method. Most of those were relaxed by a learned potential and then loosely by DFT, which in a few left the potential's cell as it was.", "In our tests the cohesive energies of 22 transition metals missed by 0.4 eV per atom on average, and a compound carries its elements' errors in proportion.", "The states at the Fermi level are averaged over about 0.1 eV.", "A label such as Cr1 counts that element's sites, in the structure's order.", "Our list of phases has no other structure of this formula, so none was compared.", "r²SCAN puts the magnetic metals Cr, Fe and Co too low in energy beside many of their compounds, so one that has been made can seem unstable, most of all where that element is among its competing phases. In our tests, the formation energies of CoSb, Co₂P, Zr₂Co, HfCo₂, FeGe, FeSi and Cr₃Si lay about 0.1 to 0.2 eV per atom above measured ones, but those of Pt's alloys with Cr or Fe (CrPt₃, FePt, FePt₃ and Fe₃Pt) lay about as far below.", "r²SCAN can give a metal moments that are too large, or that the real one lacks, and can choose the wrong order."], "values": {"formation_energy_eV_per_atom": -0.13, "energy_above_hull_meV_per_atom": 116, "cohesive_energy_eV_per_atom": 4.34, "band_gap_eV": 0.0, "states_at_fermi_level_per_eV_per_atom": 0.53, "unenhanced_sommerfeld_coefficient_mJ_per_K2_per_mol_of_atoms": 1.25, "density_g_per_cm3": 6.52, "volume_Å3_per_atom": 11.5, "magnetic_order": "antiferromagnetic", "kind_of_order_is_decided_in_this_method": true, "net_moment_μB_per_formula_unit": 0.0, "dimensions_of_bonding": 3, "is_polar": false, "nearest_neighbours_Å": {"Cr–C": 1.96, "V–C": 2.0, "Cr–Zn": 2.69}, "neighbours": {"V": "3 C (1 at 2.00 and 2 at 2.01 Å), 3 Zn at 2.72 Å, 8 Cr at 2.73 to 2.89 Å and 1 V at 2.81 Å", "Cr1 and Cr2": "3 C at 1.96 to 1.97 Å, 5 Cr at 2.67 to 2.89 Å, 3 Zn at 2.69 to 2.70 Å and 4 V at 2.73 to 2.89 Å", "Zn1 and Zn2": "4 Cr at 2.69 to 2.70 Å, 2 V at 2.72 Å and 6 Zn at 2.80 to 3.05 Å [anticuboctahedron]", "C1 and C2": "4 Cr at 1.96 to 1.97 Å and 2 V at 2.00 to 2.01 Å [CCr₄V₂ octahedron, angles 86 to 94°]"}, "lowest_mixture_of_other_formulas": [{"formula": "CrZn2", "space_group": "P6_3/mmc", "share_of_atoms": 0.375, "formation_energy_eV_per_atom": -0.114, "structure_is_by_analogy": true}, {"formula": "V6C5", "space_group": "P3_112", "share_of_atoms": 0.306, "formation_energy_eV_per_atom": -0.662, "structure_is_from": "the Materials Project"}, {"formula": "Cr3C2", "space_group": "Pnma", "share_of_atoms": 0.278, "formation_energy_eV_per_atom": -0.004, "structure_is_from": "the Materials Project"}, {"formula": "Cr", "share_of_atoms": 0.042}], "energy_above_that_mixture_meV_per_atom": 116}, "structure": {"cell": {"a": 8.644, "b": 4.993, "c": 13.116, "beta": 102.74}, "sites": [["V", "8f", 0.0547, 0.0837, 0.9121], ["Cr", "8f", 0.1102, 0.4165, 0.082], ["Cr", "8f", 0.2231, 0.4158, 0.418], ["Zn", "4e", 0, 0.5634, 0.25], ["Zn", "8f", 0.1758, 0.0925, 0.2495], ["C", "4c", 0.25, 0.25, 0], ["C", "8f", 0.0828, 0.2488, 0.5]], "relaxed_in": "r²SCAN", "before_relaxation": {"source": "a calculated one from the Open Quantum Materials Database", "space_group": "C2/c", "cell": {"a": 8.627, "b": 4.986, "c": 13.092, "beta": 102.78}, "sites": [["V", "8f", 0.054, 0.0833, 0.9115], ["Cr", "8f", 0.1099, 0.4169, 0.0793], ["Cr", "8f", 0.2233, 0.4166, 0.4207], ["Zn", "4e", 0, 0.5491, 0.25], ["Zn", "8f", 0.1854, 0.1047, 0.2496], ["C", "4c", 0.25, 0.25, 0], ["C", "8f", 0.0832, 0.2496, 0.5]]}}, "notes_on_the_results": {"notes": ["Through its 3 C, V shares edges with 1 V and 2 Cr, and corners with 1 V (V–C–V 180°) and 8 Cr. Through its 3 C, each Cr shares edges with 1 V and 2 Cr, and corners with 4 V and 5 Cr (Cr–C–Cr 94 to 180°). That count leaves out Zn.", "The formation energy is relative to bcc V, antiferromagnetic bcc Cr, hcp Zn and graphite."]}, "run_times": {"relaxation_and_ground_state": ["The learned potential PET-OMat, first guess at the structure, which DFT may not use (24 atoms): 8 s on 4 vCPUs (AMD EPYC).", "r²SCAN single point (24 atoms, 36 k-points, spin-polarised): 2.8 min on 4 vCPUs (Intel Xeon).", "r²SCAN single point, 2 runs (24 atoms, 120 k-points, spin-polarised, light settings): 49 s to 6.7 min each on 16 vCPUs (Intel Xeon).", "r²SCAN relaxation, 7 runs (spin-polarised): from 89 s to 3.5 min (both of those: 24 atoms, 160 k-points, 6 steps) on 16 vCPUs, summing to 19 min.", "r²SCAN single point, 85 runs: from 12 s (24 atoms, 120 k-points, light settings) to 6.5 min (24 atoms, 360 k-points, spin-polarised) on 16 vCPUs, summing to 2.3 h.", "r²SCAN single point with band energies (24 atoms, 363 k-points, bands at 233 k-points, spin-polarised): 3.5 min on 16 vCPUs (Intel Xeon).", "Together these used 45 vCPU-hours."]}}